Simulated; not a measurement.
{"formula": "BaCaSi", "space_group": "Pnma", "property": "Seebeck coefficient against doping and temperature", "of": {"carriers": "electrons"}, "method": {"name": "Boltzmann equation at a constant relaxation time, on r²SCAN's bands with spin–orbit coupling", "program": "The DFT code and BoltzTraP2 26.3.1", "known_error": "In our tests on 18 doped crystals with gaps under 1 eV in r²SCAN, it missed 76 measured coefficients by 24 μV/K in the median, and nine in ten by under 100. Our checks add no k-points between the lines that a note describes, so a value can occasionally be off by several times what they show, above all where many bands cross near an edge, as in a supercell."}, "notes": ["The undoped values hang on the gap, and the coefficient above all on the assumption that electrons and holes have the same relaxation time. At 300 K they hold only for a perfect crystal, since a real one's defects can outnumber so few carriers.", "Each mass is that of one parabolic band with as many electrons and the same conductivity or Seebeck coefficient. Those are of the electrons alone, and count the undoped crystal's own among them.", "The values without an axis are for grains of all orientations side by side.", "While one sign of carrier conducts, the coefficient depends on how the relaxation time changes with energy, and not on its length. The second set of values has scattering in proportion to the density of states, which in doped crystals missed measurements by more, nearly always falling short, and sometimes had the wrong sign.", "Doping only moves the Fermi level in the static crystal's bands, which is crude at 10²¹ per cm³. Phonon drag and polarons are left out, and whether the crystal can be so doped or so heated isn't calculated."], "caution": "Some of these results are doubtful; see the notes after them.", "structure": {"cell": {"a": 8.571, "b": 5.077, "c": 9.121}, "sites": [["Ba", "4c", 0.0272, 0.25, 0.1768], ["Ca", "4c", 0.1418, 0.25, 0.5755], ["Si", "4c", 0.2825, 0.25, 0.893]], "relaxed_in": "r²SCAN", "starting_structure": "a calculated one from the Materials Project"}, "values": {"net_doping_per_cm3": [1e+18, 1e+19, 1e+20, 1e+21], "seebeck_coefficient_microvolt_per_K": {"300 K": [-359, -176, -62, -31], "600 K": [-339, -272, -124, -64], "900 K": [-186, -252, -184, -91]}, "seebeck_coefficient_with_scattering_by_density_of_states_microvolt_per_K": {"300 K": [-303, -123, -12, 34], "600 K": [-352, -199, -42, 43], "900 K": [-253, -223, -84, 32]}, "seebeck_coefficient_by_axis_microvolt_per_K": {"a": {"300 K": [-358, -174, -57, -51], "600 K": [-270, -267, -123, -102], "900 K": [-93, -210, -197, -133]}, "b": {"300 K": [-360, -176, -63, -26], "600 K": [-346, -274, -125, -51], "900 K": [-201, -258, -180, -75]}, "c": {"300 K": [-358, -174, -61, -27], "600 K": [-380, -272, -124, -59], "900 K": [-242, -276, -183, -86]}}, "conductivity_over_relaxation_time_1e18_per_ohm_m_s": {"300 K": [0.081, 0.77, 5.9, 27], "600 K": [0.1, 0.66, 5.3, 25], "900 K": [0.54, 0.78, 4.3, 22]}, "conductivity_over_relaxation_time_by_axis_1e18_per_ohm_m_s": {"a": {"300 K": [0.048, 0.46, 3.3, 16], "600 K": [0.065, 0.38, 3.0, 16], "900 K": [0.36, 0.48, 2.5, 15]}, "b": {"300 K": [0.13, 1.3, 9.9, 45], "600 K": [0.17, 1.1, 8.9, 40], "900 K": [0.88, 1.3, 7.2, 34]}, "c": {"300 K": [0.061, 0.59, 4.4, 20], "600 K": [0.075, 0.49, 3.9, 18], "900 K": [0.37, 0.57, 3.2, 16]}}, "undoped_seebeck_coefficient_microvolt_per_K": {"300 K": -368, "600 K": -214, "900 K": -173}, "undoped_seebeck_coefficient_with_scattering_by_density_of_states_microvolt_per_K": {"300 K": -735, "600 K": -381, "900 K": -256}, "undoped_seebeck_coefficient_by_axis_microvolt_per_K": {"a": {"300 K": -213, "600 K": -71, "900 K": null}, "b": {"300 K": -340, "600 K": -230, "900 K": -189}, "c": {"300 K": -599, "600 K": -320, "900 K": -234}}, "undoped_conductivity_over_relaxation_time_1e18_per_ohm_m_s": {"300 K": 0.00033, "600 K": 0.068, "900 K": 0.52}, "undoped_conductivity_over_relaxation_time_by_axis_1e18_per_ohm_m_s": {"a": {"300 K": 0.00022, "600 K": 0.047, "900 K": 0.35}, "b": {"300 K": 0.00056, "600 K": 0.11, "900 K": 0.85}, "c": {"300 K": 0.00022, "600 K": 0.046, "900 K": 0.36}}, "undoped_carriers_of_each_sign_per_cm3": {"300 K": 3000000000000000.0, "600 K": 7.7e+17, "900 K": 8e+18}, "fermi_level_above_the_conduction_band_bottom_eV": {"300 K": [-0.04, 0.03, 0.18, 0.44], "600 K": [-0.13, -0.02, 0.15, 0.41], "900 K": [-0.12, -0.08, 0.1, 0.37]}, "conductivity_mass_in_electron_masses": {"300 K": [0.35, 0.36, 0.48, 1.0], "600 K": [0.42, 0.43, 0.53, 1.1], "900 K": [0.55, 0.56, 0.66, 1.3]}, "seebeck_mass_in_electron_masses": {"300 K": [0.35, 0.36, 0.45, 1.0], "600 K": [0.4, 0.41, 0.51, 1.1], "900 K": [0.52, 0.52, 0.61, 1.1]}, "highest_power_factor_over_relaxation_time_1e10_W_per_m_K2_s": {"300 K": 2.6, "600 K": 10, "900 K": 18}, "doping_at_that_power_factor_per_cm3": {"300 K": 1e+21, "600 K": 1e+21, "900 K": 7e+20}, "seebeck_coefficient_at_that_power_factor_microvolt_per_K": {"300 K": -31, "600 K": -64, "900 K": -103}, "with_a_coefficient_of_at_least_100_microvolt_per_K": {"highest_power_factor_over_relaxation_time_1e10_W_per_m_K2_s": {"300 K": 2.5, "600 K": 8.6}, "doping_at_that_power_factor_per_cm3": {"300 K": 2e+19, "600 K": 2e+20}, "seebeck_coefficient_at_that_power_factor_microvolt_per_K": {"300 K": -130, "600 K": -101}}, "gap_of_these_bands_eV": 0.44}, "ground_state": {"method": "r²SCAN", "program": "dft", "energy_above_hull_meV_per_atom": 0, "magnetic_order": "none"}, "notes_on_the_results": {"notes": ["The undoped crystal's own electrons and holes change the coefficient by 10 μV/K or more up to 10¹⁸ per cm³ at 600 K and up to 10¹⁹ at 900 K, and the second set's often at heavier doping and lower temperature too. Those values hang on the gap, and on giving electrons and holes the same relaxation time. r²SCAN usually makes a gap too narrow. HSE06 gives these bands a gap of 0.68 eV.", "The bands have a gap of 0.44 eV, against a gap of 0.44 eV without spin–orbit coupling.", "Within 0.3 eV of their bottom, the conduction bands have minima at Γ (one valley).", "The sums count the calculated bands' states within 1.2 eV of the band edges, with BoltzTraP2's limit on the Fermi function's argument (fd._FD_XMAX) set to 60. For the second set, our script finds the mean squared velocity at each energy in bins of 0.005 meV, on up to eight randomly shifted k-meshes.", "BoltzTraP2 interpolated the bands from 348 k-points that symmetry leaves distinct, and misses further points near the edges by about 1 meV. The crystal's lattice planes lie up to 9.1 Å apart, so each k-point near a band edge was put on a line of 12 across the zone, at right angles to those planes. As a check, the sums were repeated with lines of half as many, and with a Fourier series that is smoother from one line to the next, each time with other random shifts. That changes the given tables of Seebeck coefficients and conductivities by 5% or less, with a coefficient's size taken as at least 86 μV/K and at most 500. Any that it changes by over 5%, or doesn't give, is null, as is an axis's coefficient wherever its conductivity is. So is any mass or power factor that rests on one, or itself changes by over 10%, or whose best doping isn't settled.", "The highest power factor is sought among the dopings of 10¹⁷ to 10²¹ per cm³ that give the coefficient the carriers' own sign, and leave the Fermi level within 0.5 eV of the gap. At 300 and 600 K it is still rising at one of those limits. At 300 and 600 K its coefficient is under 100 μV/K in size, so the carriers' own conduction of heat would leave a poor thermoelectric.", "The remaining notes are on the crystal's structure and ground state.", "In r²SCAN, a gap as narrow as this crystal's is often half the real one, or less."]}, "run_times": {"this_property": ["r²SCAN+SOC single point with band energies, 4 runs (12 atoms, 54 k-points): from 15 s (bands at 9 k-points) to 37 s (bands at 67 k-points) on 16 vCPUs (AMD EPYC), summing to 90 s.", "r²SCAN+SOC single point with band energies (12 atoms, 54 k-points, bands at 233 k-points): 2.2 min on 16 vCPUs (Intel Xeon).", "BoltzTraP2, band interpolation and Boltzmann transport, 3 runs (12 atoms, 15 bands): from 14 s to 21 s (both of those: 348 irreducible k-points) on 4 vCPUs (AMD EPYC), summing to 53 s.", "BoltzTraP2, band interpolation and search for valleys (12 atoms, 15 bands, 121 irreducible k-points): 4 s on 4 vCPUs (Intel Xeon).", "Together these used 63 vCPU-minutes."]}}